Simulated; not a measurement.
{"formula": "SrIr6SiSb3", "space_group": "P-6m2", "property": "plasma frequency and Fermi velocity", "method": {"name": "r²SCAN", "program": "The DFT code and BoltzTraP2 26.3.1", "known_error": "In our tests on 28 metals, its plasma frequencies missed the measured ones by 13% in the median and were mostly too high, most of all in the magnets Fe and FeSn, at 1.7 and 2.6 times the measured."}, "notes": ["BoltzTraP2 interpolated the bands from 612 irreducible k-points. The sums over the Fermi surface are at 300 K, without spin–orbit coupling. The plasma frequency is Drude's, unscreened. All electrons are taken to have one mean free path λ, which isn't calculated. Correlations that make electrons heavier are left out."], "structure": {"cell": {"a": 7.478, "c": 4.003}, "sites": [["Sr", "1a", 0, 0, 0], ["Ir", "3j", 0.5212, 0.4788, 0], ["Ir", "3k", 0.2103, 0.7897, 0.5], ["Si", "1c", "1/3", "2/3", 0], ["Sb", "3k", 0.809, 0.191, 0.5]], "relaxed_in": "r²SCAN", "starting_structure": "a calculated one from the Open Quantum Materials Database"}, "values": {"plasma_frequency_eV": 3.04, "rms_fermi_velocity_1e5_m_per_s": 4.49, "resistivity_times_mean_free_path_1e-16_ohm_m2": 24.4, "lowest_plasma_frequency_eV": 2.93, "highest_plasma_frequency_eV": 3.1, "resistivity_times_mean_free_path_along_best_axis_1e-16_ohm_m2": 23.4, "resistivity_times_mean_free_path_along_worst_axis_1e-16_ohm_m2": 26.5}, "ground_state": {"method": "r²SCAN", "program": "dft", "energy_above_hull_meV_per_atom": 102, "magnetic_order": "none"}, "notes_on_the_results": {"notes": ["The plasma frequency is 3.10 eV in the ab plane and 2.93 along c, with a root mean square of 3.04. On their own k-mesh, these sums have 0.31 states per eV and atom at the Fermi level.", "The resistivity times λ is 23.4 × 10⁻¹⁶ Ω m² in the ab plane and 26.5 along c, with a harmonic mean of 24.4."]}, "run_times": {"this_property": ["r²SCAN single point with band energies (11 atoms, 270 k-points, bands at 56 k-points): 59 s on 4 vCPUs (Intel Xeon).", "r²SCAN single point with band energies, 6 runs (11 atoms, 270 k-points): from 11 s (bands at 108 k-points) to 49 s (bands at 320 k-points) on 16 vCPUs, summing to 3.1 min.", "BoltzTraP2, band interpolation and Boltzmann transport, 4 runs (11 atoms, 5 bands): from 3 s (240 irreducible k-points) to 8 s (612 irreducible k-points) on 4 vCPUs (AMD EPYC), summing to 19 s.", "Together these used 54 vCPU-minutes."]}}